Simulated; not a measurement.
{"property": "XPS core-level shifts at a defect", "host": "zinc-blende GaP", "formula": "GaP", "space_group": "F-43m", "defect": "Be on a site of Ga", "symbol": "Be_Ga(-1)", "charge": -1, "series": ["Core-level shifts of the host's atoms around a guest on a site of Ga in zinc-blende GaP"], "method": "Every value is calculated by DFT, and not measured, in the plane-wave PAW program VASP 6.6.1. The cell has 216 sites, on a lattice from r²SCAN in our DFT code, with one mean-value k-point, a cutoff of 410 eV, a finer grid for the density than usual and the PAW files Be_GW, Ga_GW and P_GW. The Ga that gets a hole has Ga_d_GW instead, whose d shell is in the valence, both with the hole and without, but not in the relaxation or the table of atoms. The start is the lowest state of this charge in an earlier search of many sites, shapes and spins, in r²SCAN and HSE06. Its relaxation is in the meta-GGA r²SCAN, as a closed shell. That state's bonds, charges and core levels are used to choose at most three atoms, within 5.5 Å of the defect. On that structure, r²SCAN, the screened hybrid HSE06 and the GGA PBEsol give each one's binding energy as the difference of two total energies (ΔSCF), without and with a whole core hole. Its electron leaves the cell, the valence electrons relax, and the atoms and the other core electrons are held. The hole has no spin, and there is no spin–orbit coupling. Such an energy holds a constant of the PAW file, so only its shift is given, from a reference in the same supercell. Our own code aligns each cell with the perfect one by its far atoms' core levels, and takes out the potential of a charged defect's images, as Kumagai and Oba's point charges (Phys. Rev. B 89, 195205) in the crystal's calculated static permittivity. Bader charges are from critic2, with the smooth valence density summed in the whole density's basins, so they can differ from all-electron ones. The warm-ups start from neutral atoms' density, which in a charged cell draws a harmless warning from VASP's mixer (BRMIX).", "definitions": "A positive shift is to a higher binding energy. It's that between two peaks of one sample, with one Fermi level, in the limit of few defects. A defect that moves the Fermi level also moves all the peaks together, which isn't counted. A charged defect's own potential is counted, with no screening by free carriers or by a nearby defect of the other sign. The initial-state part is from the Kohn–Sham core level in the ground state, and the screening part is the rest, which is negative where the electrons screen the hole better than at the reference. The final state is the one that an SCF with a closed shell reached, and there are no satellites, widths or intensities. Few atoms lie beside a dilute defect, so a shift doesn't show that its peak could be seen. A small v is a vacancy.", "lab_check": "This method missed its lab check, whose mark was a mean miss of 25%. On 36 shifts of a host's atom with one or two known bonds changed, r²SCAN's mean miss was 0.63 eV, or 56% of the measured shifts' mean size (59% in HSE06 and 52% in PBEsol). Of the 34 that were measured at 0.3 eV or more, it gave 33 the right sign and 1 almost no shift, but it gave the smaller shift of Si–H in silicon the wrong sign. All are lines of O, C, Si, Ge or As, so no metal's line was checked, and none was measured at a lone defect in a bulk crystal. They are of the same bond at a surface, at an interface or in a film, where its strain, screening and charge differ. Our shift was too large in 13 of the 14 where our defect was charged (mostly O–H), and too small in 15 of the 22 where it was neutral. On 6 shifts between two forms of a guest, mostly in heavily doped or implanted samples, r²SCAN's mean miss was 2.55 eV (89%), with every sign right. Most of that miss is from two shifts in SiO₂ between forms of opposite charge, which it made about 2.5 times too large.", "known_error": "In our tests in r²SCAN, a cell about twice as large moved 35 shifts at 16 charged defects by a mean 0.02 eV (1.5% of their mean size) and at most 0.08, and 12 shifts at 6 neutral ones by a mean 0.04 eV (6%) and at most 0.15, at a deep defect in silicon. A cutoff of 600 eV with harder PAW files for the light elements moved 20 shifts by a mean 0.01 eV (0.7%). Like atoms' core levels in the perfect cells differ by up to 0.04 eV, and mostly by under 0.01, so a shift of under 0.1 eV means little. Searching 61 defects again, with three times the random moves, found a lower state at 7 of their 183 stable charges (4%).", "notes": ["Be's own line isn't given, as this defect is the reference for Be's other forms in this crystal.", "With one k-point, atoms that should be alike beside a deep defect in silicon can differ in their places and shifts, and the most shifted of them is the one given. This host has shown the same error.", "In our tests on a few gas molecules, the frozen core of this PAW file for P made P 2p shifts about 8% larger than all-electron ΔSCF's in PySCF."], "lines": [{"line": "P 2p", "atom": "P2", "which": "the P whose bonds the defect changes most, or one of several such, which is on or near a site of its own, 2.2 Å from the nearest part of the defect", "neighbours_in_r²SCAN": "1 Be at 2.21 Å and 3 Ga at 2.35 Å", "Bader_charge_in_r²SCAN_e": -1.02, "against": "the line of P in the perfect crystal", "shift_eV": {"r²SCAN": -0.56, "HSE06": -0.56, "PBEsol": -0.51}, "agreement_between_methods": "The three methods agree on the sign. They span 0.05 eV, or 9% of their mean size.", "parts_in_r²SCAN_eV": {"initial_state": -0.61, "screening": 0.05}, "alignment_and_images_included_in_r²SCAN_eV": -0.24, "reference_sites_in_r²SCAN": [{"neighbours": "4 Ga at 2.36 Å", "Bader_charge_e": -0.8}]}, {"line": "Ga 2p", "atom": "Ga14", "which": "of the Ga at and around the defect, the one with the largest initial-state shift, which is on or near a site of its own, 3.8 Å from the nearest part of the defect", "neighbours_in_r²SCAN": "4 P at 2.35 to 2.37 Å", "Bader_charge_in_r²SCAN_e": 0.79, "against": "the line of Ga in the perfect crystal", "shift_eV": {"r²SCAN": -0.34, "HSE06": -0.34, "PBEsol": -0.32}, "agreement_between_methods": "The three methods agree on the sign. They span 0.02 eV, or 6% of their mean size.", "parts_in_r²SCAN_eV": {"initial_state": -0.34, "screening": 0.0}, "alignment_and_images_included_in_r²SCAN_eV": -0.23, "reference_sites_in_r²SCAN": [{"neighbours": "4 P at 2.36 Å", "Bader_charge_e": 0.8}]}], "structure_in_r²SCAN": {"shape": "One Be lies on a 4-fold site of Ga, with 4 P at 2.21 Å.", "largest_force_eV_per_Å": 0.01, "triplet_above_the_closed_shell_at_this_structure_and_k_point_eV": 2.14, "nearest_and_most_shifted_atoms": {"columns": "atom, x, y and z (Å from the defect's middle), Bader charge (e), and initial-state shift (eV; Ga 2p and P 2p) from its own site in the perfect crystal, or for one of the defect's own atoms from its reference. The initial-state shifts of Ga are rough here, with the d shell frozen, which has moved them by up to 0.6 eV, or more than their size", "rows": ["Be1 0.000 0.000 0.000 +1.58 –", "P2 -1.276 -1.272 1.274 -1.02 -0.61", "P3 1.276 -1.272 -1.276 -1.02 -0.61", "P4 1.274 1.278 1.274 -1.02 -0.61", "P5 -1.273 1.277 -1.277 -1.02 -0.61", "Ga6 0.025 -2.678 -2.682 +0.79 -0.32", "Ga7 -0.023 -2.678 2.682 +0.79 -0.32", "Ga8 -2.682 -2.678 0.021 +0.79 -0.32", "Ga9 -2.682 -0.019 2.680 +0.79 -0.32", "Ga10 2.684 -2.679 -0.024 +0.79 -0.32", "Ga11 2.682 -0.020 -2.682 +0.79 -0.32", "Ga12 -2.680 2.684 -0.027 +0.79 -0.32", "Ga13 2.684 0.029 2.682 +0.79 -0.32", "Ga14 -2.682 0.028 -2.683 +0.79 -0.32", "Ga15 0.025 2.686 2.680 +0.79 -0.32", "Ga16 2.681 2.685 0.024 +0.79 -0.32", "Ga17 -0.023 2.686 -2.683 +0.79 -0.32"]}, "primitive_cell_Å": ["2.7260 -2.7260 0.0000", "-2.7260 0.0000 -2.7260", "2.7260 2.7260 0.0000"], "supercell_matrix": [[-3, -6, -3], [-3, 0, 3], [-3, 0, -3]], "nearest_image_Å": 16.4}, "run_times": ["r²SCAN relaxation in VASP, with core levels and a triplet's single point (216 atoms): 993 s on 16 vCPUs (AMD EPYC).", "r²SCAN relaxation of the perfect cell in VASP, with core levels (216 atoms): 505 s on 16 vCPUs (AMD EPYC).", "r²SCAN single point in VASP, and its Bader charges in critic2, 2 runs (216 atoms): 823 to 1,074 s each on 16 vCPUs (AMD EPYC).", "r²SCAN single points without a core hole and with each, in VASP, from a semilocal warm-up, 4 runs (216 atoms): 912 to 1,326 s each on 16 vCPUs (AMD EPYC, Intel Xeon).", "HSE06 single point without a core hole, in VASP, from a semilocal warm-up, 4 runs (216 atoms): 1,605 to 2,144 s each on 16 vCPUs (AMD EPYC, Intel Xeon).", "HSE06 single point with a core hole, in VASP, from a semilocal warm-up, 4 runs (216 atoms): 1,848 to 2,580 s each on 16 vCPUs (AMD EPYC, Intel Xeon).", "PBEsol single points without a core hole and with each, in VASP, from a semilocal warm-up, 4 runs (216 atoms): 366 to 1,481 s each on 16 vCPUs (AMD EPYC).", "PBEsol single point without a core hole, in VASP, from a semilocal warm-up (216 atoms): 176 s on 16 vCPUs (Intel Xeon)."]}